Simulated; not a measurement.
{"formula": "SrBi2Nb2O9", "space_group": "Cmc2_1", "property": "the electronic and static permittivities, Born charges and optical vibrations at Γ", "method": {"name": "the dielectric response, starting from the crystal as relaxed in BLYP", "program": "our DFT code", "run_in": "BLYP", "as_run": ["Our DFT code calculated the response to a field and the vibrations at Γ by perturbation theory in BLYP, for the relaxed crystal."], "by_quantity": ["birefringence: BLYP, of the electrons alone, at long wavelengths; in size", "refractive index: BLYP, of the electrons alone, at long wavelengths"], "in_general": "Perturbation theory gives the electronic permittivity and, except in most magnets, the Born charges. Where it can't take the ground state's functional, another stands in. Harmonic vibrations give the ions' part. Against measurements, r²SCAN's electronic permittivity was typically 5% off (HSE06's 2%), at worst 31% high or 66% low, and the top frequency 3%. Across 120 crystals, r²SCAN's static permittivity was typically 4% off below 20, and 21% above. Our DFT code gives the electrons' response and force constants. A repeat uses VASP. Our own scripts take slopes where runs give only forces or Berry phases, impose symmetry and sum rules, find the modes, and apply Gonze and Lee's formulas."}, "notes": ["Our DFT code calculated the response to a field and the vibrations at Γ by perturbation theory in BLYP, for the relaxed crystal."], "values": {"electronic_permittivity": 5.5, "static_permittivity": 57.8, "refractive_index": 2.345, "birefringence": 0.062, "lowest_optical_vibration_at_Γ_in_cm⁻¹": 36, "highest_vibration_at_Γ_without_the_longitudinal_shift_in_cm⁻¹": 819, "highest_vibration_at_Γ_with_the_longitudinal_shift_in_cm⁻¹": 819}, "structure": {"cell": {"a": 25.784, "b": 5.703, "c": 5.783}, "sites": [["Sr", "4a", 0, 0.2496, 0], ["Bi", "8b", 0.2003, 0.2152, 0.1062], ["Nb", "8b", 0.0809, 0.2516, 0.496], ["O", "4a", 0, 0.3032, 0.4474], ["O", "8b", 0.0648, 0.0229, 0.7264], ["O", "8b", 0.0836, 0.4801, 0.1904], ["O", "8b", 0.1523, 0.1775, 0.453], ["O", "8b", 0.2505, 0.4734, 0.2992]], "relaxed_in": "BLYP", "starting_structure": "a calculated one from the Materials Project"}, "notes_on_the_results": {"notes": ["Electronic permittivity ε∞, with the ions held: 5.63 along a, 5.52 along b and 5.34 along c, with a mean of 5.50. Well below the gap and above the vibrations, the mean gives a refractive index of 2.345, and the birefringence is 0.062.", "Born charges in e, as means over directions, with their range over an element's sites: Sr +2.54, Bi +4.35, Nb +7.14, O −3.10 to −2.67.", "Static permittivity, with the ions free and the cell held: 106 along a, 37.5 along b and 30.2 along c, with a mean of 57.8. Of the 52.3 that the ions add to the mean, 25.6 comes from the vibration at 49 cm⁻¹ (kinetic energy 44% Bi, 33% O and 14% Nb). The lowest vibration that adds 0.1 or more is at 36 cm⁻¹ (45% Bi, 25% Nb, 16% O and 14% Sr), and adds 2.90. The polar vibrations' mean frequency, weighted by what each adds and taken over inverse squares, is 60 cm⁻¹.", "Optical vibrations at Γ, without the longitudinal shift, run from 36 to 819 cm⁻¹, and number 81. The lowest one's kinetic energy is 45% Bi, 25% Nb, 16% O and 14% Sr, and the highest one's 98% O. With the field that a long polar wave brings, the highest frequency in any direction is 819 cm⁻¹."]}, "run_times": {"this_calculation": ["Our DFT code, BLYP DFPT Γ-point phonons, permittivity and Born charges with their ground state (28 atoms, 48 k-points, further k-points of its own for the field's response): 1.9 min on 16 vCPUs (AMD EPYC)."]}}